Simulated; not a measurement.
{"what": "Modifying a surface, as before an etch: added I, on bare Al(100)", "coverage": "16 I atoms in the cell, which is 12.6 per nm², or 1 for each (1×1) cell of the unreconstructed face", "series": "The coverage changes, through 1, 4, 8, 12 and 16 in the cell.", "method": "Plane-wave PAW DFT in our DFT code, with a smooth cutoff centred on 570 eV, a Γ-centred 3×3 mesh, a dipole correction, and Gaussian smearing of 0.2 eV, extrapolated to zero. Slabs and gases were relaxed in r²SCAN+rVV10. RPBE and rev-vdW-DF2 are single points on the r²SCAN+rVV10 structures and lattice, and of those only rev-vdW-DF2 has dispersion. The cell keeps the untreated lattice, so a modified layer can be strained. Energies have no zero-point, thermal or spin–orbit terms, and none is a barrier. Each slab's energy had a search for lower electronic states, spin-polarised ones included. Each gas is the lowest of a few shapes, in each functional's own lowest spin, which needn't be the measured ground state.", "starting_surface": "Al₈₀, over 127.3 Å². The slab was cut from the bulk crystal, with 5 atomic layers. The lowest 2 are held at the bulk's places.", "search": "Basin hopping with short anneals, on the learned potentials PET-MAD-XS and PET-MAD-S (1.6), which have no spin, tried 30,303 structures, with the added atoms on the surface, in its bonds and beneath it. From the lowest, 200 more were tried on another learned potential. In at least one round the lowest there didn't count, as part of its layer had come off or stood too high. The lowest structures at a lower coverage (repeated at other sites) and with other added elements were also tried here, first on a learned potential. The surface's own atoms could move, but none was added or lost. A structure didn't count if a molecule had come off, if two like added atoms had bonded, if one lay among the held atoms, or if it stood over 6 Å above the starting top. As that limit had refused lower structures here, a last search of 6,829 more, and then on the other potential, allowed 9 Å. DFT calculated 18 of them and relaxed 6, with PET-MAD-S choosing the optimiser's steps. DFT ranked them without spin, apart from the few that had a search for lower states. The lowest in this cell needn't be the real surface's form, nor one that it can reach.", "known_errors": "This kind's check against measurements passed for structures, and missed for energies and levels. In r²SCAN+rVV10, 25 bond lengths of adatoms on metals, Si and Ge were off by a mean 1.3% (0.03 Å), and the commonest site was right in all 30 layers, though for I on Ni(100) the lowest structure was a rebuilt one, and not the measured overlayer. It overbound H, O, Cl and I on metals by a mean 12% of the bond to the free atom (0.41 eV in 14 cases, against a mark of 8%), and by 28% in the four with a halogen. On those 14, rev-vdW-DF2 erred by 12% and RPBE by 5%. They take the lowest calculated coverage, which can be below the measured one. In r²SCAN+rVV10, eight changes of a work function, ionisation energy or electron affinity were off by a mean 38% (0.51 eV, against a mark of 25%), and 11 of 12 measured signs were right. The largest error was 87% (2.6 eV), for O on diamond, where the search found a rebuilt layer that the real surface needn't have. Against nine measured enthalpies of reactions among main-group gases, the bare electronic energies were off by a mean 2% (0.16 eV) in r²SCAN+rVV10, 8% in RPBE, 5% in rev-vdW-DF2 and 2% in HSE06. Against four of tungsten's fluorides, which also lack spin–orbit coupling, r²SCAN+rVV10 overbound by a mean 7% (0.9 eV). Removal energies haven't been checked against measurements, and aren't etch rates. They can jump by several eV between coverages, with how well the hole heals. Of about 1,600 whose remaining atoms another calculation also reached, a fifth were over 10% lower with the rest in its lowest known form. RPBE's removal energies can be far below the others'. In one test each on Si, TiN and HfO₂, relaxing the slabs in RPBE at its own volume raised them by 1, 5 and 19% (up to 0.65 eV), which closed under a fifth of that difference. A second search, twice as hard and from another seed, ended over 0.05 eV a cell above or below the first in 3 of 78 plain overlayers, and in 33 of 76 rebuilt layers. Those 33 differed by a median 3% of the mean reaction energy (0.04 eV), and four by over 10%. On the same structures and one k-point, VASP differed from our DFT code by a mean 0.7% in both 173 reaction energies (0.01 eV) and 100 removal energies (0.03 eV). Lower structures can still have been missed. A rebuilt layer's shift of levels depends on the structure that its search ended in, which all the methods share. In 76 such layers a second search moved it by a mean 22% (0.24 eV) in r²SCAN+rVV10, and by up to 2 eV, with a change of sign. It moved 78 plain overlayers' shifts by a mean 4%, and seven of those by 0.05 to 0.5 eV.", "doubts": ["Some of these results are doubtful; see the notes after them."], "lowest_structure_in_r²SCAN+rVV10": "Back bonds broken in the cell: 35. Added atoms that lie beneath a neighbour: 5. Atoms other than H, N, O, S and halogens that lie over 1.2 Å from the starting places that they best match: 5 Al (up to 8.0 Å; 5 lifted by over 1.5 Å, and at most 7.6). New bonds among the surface's own atoms: 3 Al–Al.", "reaction_energies_eV (negative is downhill)": [{"reaction": "1/2 I₂(g) → I(surface)", "mean_from_the_starting_surface": {"r²SCAN+rVV10": -1.42, "RPBE": -0.98, "rev-vdW-DF2": -1.32}, "methods_on_its_sign": "they agree", "mean_from_12_to_16_in_the_cell": {"r²SCAN+rVV10": -1.34, "RPBE": -1.09, "rev-vdW-DF2": -1.24}}, {"reaction": "I(g) → I(surface)", "mean_from_the_starting_surface": {"r²SCAN+rVV10": -2.47, "RPBE": -1.98, "rev-vdW-DF2": -2.44}, "methods_on_its_sign": "they agree"}, {"reaction": "HI(g) → I(surface) + 1/2 H₂(g)", "mean_from_the_starting_surface": {"r²SCAN+rVV10": -1.38, "RPBE": -0.95, "rev-vdW-DF2": -1.31}, "methods_on_its_sign": "they agree"}], "taking_off_an_atom": {"about": "The energy to take one atom of the surface into the gas, alone or with ligands from within 5 Å. PET-MAD-S ranked up to 12 unlike atoms that have enough within that reach, mostly with only their own and the nearest others, and DFT relaxed what the easiest of those left behind. That had no further search, so each value is an upper bound on its reaction's energy in this cell. A lone atom was taken from a modified site. Bonds and moves are net changes, since a like atom can drop into the hole. Only these products were tried.", "from_this_surface": [{"leaves_as": "AlI₂(g)", "its_unpaired_electrons_in_r²SCAN+rVV10": 1, "energy_eV": {"r²SCAN+rVV10": 2.42, "RPBE": 1.2, "rev-vdW-DF2": 2.32}, "methods_on_the_sign": "they agree", "bonds_cut": {"Al–I": 2}, "net_bonds_gained_by_the_rest": {"Al–I": 1}, "its_ligands": "It had 2 of its 2 ligands already.", "atoms_tried": 4, "largest_move_of_the_rest_Å": 1.06, "doubts": ["Some of these results are doubtful; see the notes after them."], "notes_on_the_results": {"doubts": ["In r²SCAN+rVV10 the program warned of: density in vacuum.", "In RPBE the program warned of: density in vacuum.", "In rev-vdW-DF2 the program warned of: density in vacuum."]}}, {"leaves_as": "AlI(g)", "its_unpaired_electrons_in_r²SCAN+rVV10": 0, "energy_eV": {"r²SCAN+rVV10": 2.36, "RPBE": 1.94, "rev-vdW-DF2": 2.01}, "methods_on_the_sign": "they agree", "bonds_cut": {"Al–Al": 1, "Al–I": 2}, "net_bonds_gained_by_the_rest": {"Al–I": 1}, "its_ligands": "It had 1 of its 1 ligand already.", "atoms_tried": 4, "largest_move_of_the_rest_Å": 2.17}, {"leaves_as": "AlI₃(g)", "its_unpaired_electrons_in_r²SCAN+rVV10": 0, "energy_eV": {"r²SCAN+rVV10": 1.02, "RPBE": -0.03, "rev-vdW-DF2": 0.93}, "methods_on_the_sign": "too near zero to tell", "bonds_cut": {"Al–I": 3}, "net_bonds_gained_by_the_rest": {"Al–I": 1}, "its_ligands": "It had 3 of its 3 ligands, but by the net change it left 1 of those behind, and took 1 from other atoms.", "atoms_tried": 4, "largest_move_of_the_rest_Å": 2.69, "doubts": ["Some of these results are doubtful; see the notes after them."], "notes_on_the_results": {"doubts": ["In r²SCAN+rVV10 the program warned of: density in vacuum.", "In RPBE the program warned of: density in vacuum.", "In rev-vdW-DF2 the program warned of: density in vacuum."]}}], "from_the_starting_surface": [{"leaves_as": "Al(g)", "its_unpaired_electrons_in_r²SCAN+rVV10": 1, "energy_eV": {"r²SCAN+rVV10": 4.15, "RPBE": 3.53, "rev-vdW-DF2": 3.69}, "methods_on_the_sign": "they agree", "bonds_cut": {"Al–Al": 8}, "atoms_tried": 1, "largest_move_of_the_rest_Å": 0.09}]}, "the_modified_layer": {"about": "All in r²SCAN+rVV10, as means over each group. For the surface's own atoms, two numbers are the values before and after the modification. Bonds are judged by distance. A back bond joins two of the starting surface's atoms, other than H and terminal groups, and counts as broken once it's 25% longer or another atom has gone into it. ICOHP (more negative for a stronger covalent bond, and not a bond energy) and the bond order ICOBI come from our DFT code's own, still provisional projection, and compare only between bonds of the same elements. Bader's charges are left out where their basins are in doubt. Löwdin's depend on the projection, and show only trends.", "added_atoms": [{"atoms": "7 I, bonded to 1 Al", "height_over_those_Å": 1.15, "Bader_charge_e": -0.72, "Löwdin_charge_e": -0.12, "I–Al": {"length_Å": 2.491, "range_Å": [2.47, 2.53], "ICOHP_eV": -5.92, "ICOBI": 1.01}}, {"atoms": "4 I, bonded to 2 Al", "height_over_those_Å": 1.78, "Bader_charge_e": -0.74, "Löwdin_charge_e": 0.08, "I–Al": {"length_Å": 2.728, "range_Å": [2.66, 2.85], "ICOHP_eV": -3.61, "ICOBI": 0.6}}, {"atoms": "4 I, bonded to 2 Al, with at least one of those over 0.6 Å above it", "height_over_those_Å": -0.06, "Bader_charge_e": -0.75, "Löwdin_charge_e": 0.05, "I–Al": {"length_Å": 2.722, "range_Å": [2.62, 2.95], "ICOHP_eV": -3.72, "ICOBI": 0.62}}, {"atoms": "1 I, bonded to 1 Al, with at least one of those over 0.6 Å above it", "height_over_those_Å": -1.05, "Bader_charge_e": -0.73, "Löwdin_charge_e": -0.14, "I–Al": {"length_Å": 2.484, "ICOHP_eV": -5.89, "ICOBI": 1.02}}], "lowest_and_highest_added_atom_over_the_starting_top_Å": [1.73, 8.7], "mean_distance_to_the_nearest_like_added_atom_Å": {"I": 4.05}, "the_surface's_atoms": [{"atoms": "9 Al, bonded to 1 I of the added atoms", "rise_Å": -0.08, "Bader_charge_e": [0.0, 0.31], "change_of_Löwdin_charge_e": 0.05, "back_bonds_an_atom": {"before": 8.0, "kept": 6.8, "broken": 1.2, "new": {"Al": 0.1}}, "kept_back_bonds": {"to": "Al", "length_Å": [2.843, 2.814], "ICOHP_eV": [-1.97, -2.07], "ICOBI": [0.308, 0.324]}}, {"atoms": "1 lifted Al, bonded to 3 I of the added atoms", "rise_Å": 4.19, "Bader_charge_e": [0.0, null], "change_of_Löwdin_charge_e": 0.21, "back_bonds_an_atom": {"before": 8.0, "kept": 1.0, "broken": 7.0}, "kept_back_bonds": {"to": "Al", "length_Å": [2.82, 2.563], "ICOHP_eV": [-2.58, -4.83], "ICOBI": [0.39, 0.871]}}, {"atoms": "3 lifted Al, bonded to 4 I of the added atoms", "rise_Å": 6.07, "Bader_charge_e": [0.0, 2.2], "change_of_Löwdin_charge_e": 0.34, "back_bonds_an_atom": {"before": 8.0, "kept": 0.0, "broken": 8.0}}], "broken_back_bonds_in_the_cell": 35}, "levels_eV": {"work_function_before_and_after": {"r²SCAN+rVV10": [4.42, 5.08], "RPBE": [4.24, 4.89], "rev-vdW-DF2": [4.44, 5.12]}, "its_change": {"r²SCAN+rVV10": 0.66, "RPBE": 0.65, "rev-vdW-DF2": 0.68}}, "other_structures": {"others_that_r²SCAN+rVV10_relaxed_to_within_0.01_to_0.2_eV_a_cell": 1, "some_with_other_sites_or_bonds (which needn't be the next lowest)": [{"r²SCAN+rVV10_energy_above_this_one_eV_a_cell": 2.01, "added_atoms": "8 I bonded to 1 Al; 8 I bonded to 2 Al, with at least one of those over 0.6 Å above it. Broken bonds of the surface's own: 32."}]}, "structure": {"about": "Relaxed in r²SCAN+rVV10, in Cartesian Å, and without its 48 deepest atoms.", "cell": [[11.281, 0.0, 0.0], [0.0, 11.281, 0.0], [0.0, 0.0, 27.0]], "added": ["I 3.02 5.72 18.75", "I 10.55 4.16 18.51", "I 2.56 1.52 17.97", "I 6.70 3.00 17.64", "I 5.50 8.37 16.23", "I 0.33 8.11 15.59", "I 10.00 1.14 15.59", "I 1.71 4.18 15.06", "I 8.77 5.18 14.96", "I 5.66 0.77 13.96", "I 3.52 8.76 12.63", "I 7.54 8.55 12.61", "I 5.17 4.99 12.14", "I 11.11 10.37 12.07", "I 8.64 2.56 11.81", "I 2.29 2.10 11.79"], "others": ["Al 1.79 3.86 17.69", "Al 8.96 3.14 16.64", "Al 11.24 6.04 14.24", "Al 5.59 9.55 14.05", "Al 0.03 5.78 11.69", "Al 4.21 9.90 10.07", "Al 7.00 9.92 10.06", "Al 1.42 4.18 10.04", "Al 4.27 1.35 10.01", "Al 9.90 4.20 10.00", "Al 7.01 1.34 9.98", "Al 9.87 7.02 9.90", "Al 1.41 7.07 9.89", "Al 1.41 9.85 9.88", "Al 4.34 4.33 9.85", "Al 9.77 9.83 9.84", "Al 5.63 8.47 8.11", "Al 8.34 8.38 8.05", "Al 0.03 2.83 8.05", "Al 8.46 5.61 8.04", "Al 2.81 0.04 8.03", "Al 5.70 2.82 8.03", "Al 2.90 8.43 8.03", "Al 2.82 5.68 8.02", "Al 2.83 2.79 8.02", "Al 11.27 0.02 8.01", "Al 8.47 2.81 8.01", "Al 8.46 0.04 8.00", "Al 5.67 5.68 7.97", "Al 11.26 8.46 7.94", "Al 0.03 5.69 7.90", "Al 5.64 0.01 7.89"]}, "notes_on_the_results": {"doubts": ["In r²SCAN+rVV10 the program warned of: density in vacuum.", "In RPBE the program warned of: density in vacuum.", "In rev-vdW-DF2 the program warned of: density in vacuum."]}, "run_times": ["r²SCAN+rVV10 relaxation of the starting surface in our DFT code, with other functionals' single points (80 atoms): 483 s on 16 vCPUs (AMD EPYC).", "r²SCAN+rVV10 relaxations of a gas in our DFT code, with other functionals' single points, 8 runs (1 to 4 atoms): 29 to 2,811 s each on 8 vCPUs (AMD EPYC, Intel Xeon).", "relaxations with the treatment undone, on the learned potential PET-MAD-S (1.6): 20 s on 32 vCPUs (AMD EPYC 9755).", "r²SCAN+rVV10 relaxations of the surfaces that products leave behind, in our DFT code, with other functionals' single points, 2 runs (79 to 92 atoms): 446 to 3,241 s each on 32 vCPUs (AMD EPYC 9755, Intel Xeon).", "basin hopping on the learned potentials PET-MAD-XS and PET-MAD-S (1.6), 3 runs (96 atoms): 2,458 to 3,487 s each on 16 vCPUs (AMD EPYC, Intel Xeon).", "random changes to structures, with no calculation, 3 runs: 5 s each on 4 vCPUs (AMD EPYC, Intel Xeon).", "relaxations with a learned potential, and not DFT, 7 runs (96 atoms): 1 to 32 s each on one shared H100.", "r²SCAN+rVV10 relaxations of a coverage's candidates in our DFT code, with other functionals' single points, 2 runs (96 atoms): 857 to 1,168 s each on 32 vCPUs (AMD EPYC, AMD EPYC 9755).", "a look for atoms to remove, on the learned potential PET-MAD-S (1.6): 59 s on 32 vCPUs (AMD EPYC 9755)."]}